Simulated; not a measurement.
{"formula": "Sr2Pd4AlGe3", "space_group": "P-4m2", "property": "orbital make-up of the electronic states", "method": {"name": "r²SCAN, with Löwdin's projections of the states", "program": "our DFT code", "known_error": "In our tests on 61 crystals, our DFT code and VASP agreed within 0.05 eV on a centre and 1 point on a share nine times in ten, but another choice of orbitals often changes a share by 10 to 60% of itself, and typically moves a centre by 0.1 eV, or by 0.3 for an early metal's d and 0.7 for a metal's p."}, "notes": ["Our DFT code projects the states on free atoms' orbitals, made orthogonal by Löwdin's method, and our own script averages over energy, so counts and shares are approximate.", "A shell's centre is the mean energy of the middle 80% of its filled states, over all its element's atoms, and its marks are the means around their 10% and 90% points. Its count includes its share of the bonds, so a formally empty shell has one too.", "Energies are from the Fermi level, and states are counted down to −12 eV, or −17 for Al 3p, Ge 4s and Ge 4p. A shell may have gaps between its marks, so its centre is a mean and needn't be a level. Weight in a distant band can pull a mark far out, and the centre too.", "Densities of states are of both spins, and are converged to about 5%, except beside narrow peaks and in dips. Those at the Fermi level are averaged over about 0.1 eV, so beside a steep edge they take in its tail.", "The rest of the states lies in shells that aren't named, such as most elements' outer s, or in no orbital, as between the atoms. Most metals' empty p shells aren't projected on, so their neighbours' counts and shares take in part of that weight.", "The empty d shell of Sr is projected on for the shares, and not for the counts.", "The d shell of Sr is wide enough to take in part of the neighbours' states, so its weight at the Fermi level can be too high."], "values": {"filled_shells": {"Pd 4d": {"electrons_per_atom": 9.3, "centre_eV": -3.55, "lower_mark_eV": -4.9, "upper_mark_eV": -2.1}, "Al 3p": {"electrons_per_atom": 2.1, "centre_eV": -2.92, "lower_mark_eV": -7.6, "upper_mark_eV": -0.3}, "Ge 4s": {"electrons_per_atom": 1.5, "centre_eV": -8.75, "lower_mark_eV": -9.9, "upper_mark_eV": -2.6}, "Ge 4p": {"electrons_per_atom": 3.1, "centre_eV": -2.98, "lower_mark_eV": -5.2, "upper_mark_eV": -0.4}}, "states_at_the_fermi_level_per_eV_per_atom": 0.52, "mean_states_per_eV_per_atom_in_ranges_from_the_fermi_level": {"−1.5 to 0 eV": 0.47, "−0.3 to 0 eV": 0.56, "0 to 0.3 eV": 0.48, "0 to 1.5 eV": 0.39}, "shares_at_the_fermi_level_percent": {"Ge 4p": 35, "Pd 4d": 23, "Sr 4d": 19, "Al 3p": 11, "Ge 4s": 2, "the rest": 8}, "states_at_the_fermi_level_per_eV_per_atom_of_its_element": {"Sr 4d": 0.5, "Pd 4d": 0.3, "Al 3p": 0.59, "Ge 4s": 0.042, "Ge 4p": 0.61}}, "structure": {"cell": {"a": 4.349, "c": 10.419}, "sites": [["Sr", "2g", 0, 0.5, 0.2481], ["Pd", "1a", 0, 0, 0], ["Pd", "1b", 0.5, 0.5, 0], ["Pd", "2g", 0, 0.5, 0.6292], ["Al", "1c", 0.5, 0.5, 0.5], ["Ge", "1d", 0, 0, 0.5], ["Ge", "2g", 0, 0.5, 0.8752]], "relaxed_in": "r²SCAN", "starting_structure": "a calculated one from the Alexandria database"}, "ground_state": {"method": "r²SCAN", "program": "our DFT code", "energy_above_hull_meV_per_atom": 52, "magnetic_order": "none"}, "notes_on_the_results": {"notes": ["Within 1.5 eV of the Fermi level the density of states, per eV and atom and averaged over about 0.1 eV, is highest (0.65) at −0.50 eV. Within 1.5 eV of the Fermi level it is lowest (0.31) at +1.25 eV."]}, "run_times": {"this_property": ["Our DFT code, r²SCAN single point with density of states, 2 runs (10 atoms, 256 k-points, 1,575-point k-mesh for the density of states): 30 to 44 s each on 16 vCPUs (AMD EPYC).", "Of these, the runs added for the analysis of the shells (methods run: r²SCAN) used 8.0 vCPU-minutes.", "Of these, the runs added for the analysis of the Fermi level (methods run: r²SCAN) used 12 vCPU-minutes.", "A calculation may also rest on runs that weren't added for it."]}}